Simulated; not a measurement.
{"property": "hyperfine couplings of a paramagnetic defect, as ESR and ENDOR would see them", "host": "4H-SiC", "formula": "SiC", "defect": "a vacancy of Si", "symbol": "v_Si", "charge": -1, "spin_S": "3/2", "lies_on": "the hexagonal site of Si", "method": "Every coupling is calculated by DFT, and not measured, in the plane-wave PAW program VASP 6.6.1 (a patched build), with the tensors as in Szász, Hornos, Marsman and Gali (Phys. Rev. B 88, 075202). Each is under its method's name: the screened hybrid HSE06; DD-PBE0, an unscreened hybrid with a share of 1/ε∞ = 0.151 of exact exchange (with ε∞ from r²SCAN in our DFT code); the meta-GGA r²SCAN; or the GGA PBEsol. With less exact exchange a trapped carrier tends to spread further. The cell has 160 sites, on r²SCAN's lattice from our DFT code, with the Γ point alone, a cutoff of 400 eV and the PAW files C and Si_GW. The starting structure and the spin came from an earlier search over sites, shapes and spins, in r²SCAN and HSE06 in our DFT code. HSE06 relaxed it at that spin, aiming at forces under 0.05 eV/Å. Each method was then made self-consistent at that one structure and spin, from HSE06's orbitals. To show the one k-point's error, which is probably smaller in the hybrids, PBEsol was also run on a 2×2×2 Monkhorst–Pack mesh. The contact term includes VASP's perturbative term for the core's polarisation at C, which VASP finds with a GGA's potential in every method. It leaves out the frozen core's polarisation at Si. The calculation is scalar-relativistic, with no spin–orbit coupling, and so has no g shift and no orbital term. It has no vibrations either. Nuclear spins, moments and abundances are from EasySpin's table, after Stone (IAEA INDC(NDS)-0658 and 0650).", "lab_check": "For nuclei other than transition-metal guests' own, the method passed its check against 73 measured couplings of 45 centres: HSE06's median error in a coupling's size was 7%, with 65 within 30%. DD-PBE0's was 7%, r²SCAN's 10% and PBEsol's 19%. HSE06's median error in 16 measured quadrupole couplings' sizes was 8%, and 58 of 71 centres had the point group of their source's model. Signs weren't checked, and many of the measured values were read from abstracts or from others' tables. Another 8 measured centres have no finished calculation.", "known_error": "In tests in HSE06 on a few centres, the largest coupling of the atom with the most spin changed by up to 7% in a cell twice as large (5 centres, in SiC, AlN, Si₃N₄ and HfO₂), by up to 3% with a higher cutoff and finer grids (9 centres), and by under 1% when relaxed further (10). In the first two of those tests, weaker couplings changed by up to 11% and 6%. All of those were at the Γ point. For five more centres in smaller cells of InGaZnO₄, In₂O₃ and ZnO, three of them at a mean-value point, the higher cutoff and finer grids changed none by over 4%. In narrower gaps the spin reaches further, and the errors are larger: for Se⁺ in Si, in PBEsol, 512 sites on a mesh changed the nearest Si's coupling by about 20%, and a weaker one by over a factor of two. Each PAW file was tested on a few small radicals or free ions, against all-electron X2C in PySCF in the same functional, with the coupling's operator by our own code. Each isotope below has VASP's error in a for the worst test with s-like spin, and for the worst with pure p or d spin, whose a comes from polarisation alone, where there was such a test. Those errors are percentages of the all-electron HSE06 value, and a positive one lies on the side away from zero. With p or d spin, much of r²SCAN's and PBEsol's difference from HSE06 in a is this error in the core's treatment, so b and the atoms' spins compare the functionals more fairly. The field gradients weren't tested in that way. Quadrupole couplings of B, Zn, Ga, Ge and In may be somewhat off. Searching 61 defects again, with three times the random moves, found a lower state at 7 of their 183 stable charges (4%).", "definitions": "Couplings are for H = S·A·I, with the state's whole spin S, and include the sign of the isotope's magnetic moment. The isotropic part a is the contact term. The axial part b is half of the dipolar principal value of largest size, so an axial tensor has a + 2b along its axis and a − b across it. At g = 2, 28.0 MHz splits a line by 1 mT. Vzz is the electric field gradient's principal value of largest size, and η is |Vxx − Vyy|/|Vzz|. In the methods other than HSE06, b and Vzz are from the principal values whose axes lie nearest to HSE06's. An atom's spin is the net spin, in electrons, of all the space that is nearer to it than to any other atom, so a vacancy's is shared among its neighbours. The parts by angular momentum are those within its PAW sphere, which misses much of a diffuse orbital and can take in some of a neighbour's. Places are in Å from the defect's middle. They and the axes are in the Cartesian frame of the primitive cell below. A small v is a vacancy.", "notes": ["Another state, with Sz = 1/2, was relaxed too, and in HSE06 lies 0.18 eV above this one. That one has opposed spins, and so is a mixture of spin states, whose own energies usually lie further apart."], "structure_in_HSE06": {"in_words": "A 4-fold site of Si is empty.", "atoms_as_element_x_y_z_spin": ["C 0.00 -1.92 -0.68 0.60", "C -1.67 0.96 -0.68 0.60", "C 1.67 0.97 -0.68 0.60", "C 0.00 0.00 2.05 0.62"]}, "spin_on_all_atoms_by_element": {"HSE06": {"C": 2.86, "Si": 0.14}, "DD-PBE0": {"C": 2.83, "Si": 0.17}, "r²SCAN": {"C": 2.88, "Si": 0.12}, "PBEsol": {"C": 2.76, "Si": 0.24}, "PBEsol on the mesh": {"C": 2.75, "Si": 0.25}}, "isotopes": {"¹³C": {"I": "1/2", "γ/2π_MHz/T": 10.708, "natural_abundance_percent": 1.07, "tests_on_radicals": {"with s-like spin": {"all_electron_a_in_HSE06_MHz": 288, "VASP's_error_percent": {"HSE06": 1, "r²SCAN": 9, "PBEsol": 5}}, "with pure p spin": {"all_electron_a_in_HSE06_MHz": 83.2, "VASP's_error_percent": {"HSE06": 5, "r²SCAN": 40, "PBEsol": 19}}, "VASP's_error_in_b_in_HSE06_percent": 3}}, "²⁹Si": {"I": "1/2", "γ/2π_MHz/T": -8.465, "natural_abundance_percent": 4.6832, "tests_on_radicals": {"with s-like spin": {"all_electron_a_in_HSE06_MHz": -416, "VASP's_error_percent": {"HSE06": 1, "r²SCAN": -5, "PBEsol": 2}}, "with pure p spin": {"all_electron_a_in_HSE06_MHz": -145, "VASP's_error_percent": {"HSE06": 3, "r²SCAN": -15, "PBEsol": 8}}, "VASP's_error_in_b_in_HSE06_percent": -1}}}, "about_the_shells": "No symmetry was imposed on the runs. The approximate point group has those of the crystal's operations that keep the nearby atoms within 0.07 Å (0.2 Å in a flexible network, if its bonds match), and the main spins and their couplings within 15%, in HSE06 or on a mesh if one was run. Spins and tensors are averaged over it, since the supercell and its k-point often have less symmetry than the defect. Where they split like nuclei by more than that, the group found is too low. A shell is the nuclei of one element that lie about as far from the defect's middle and whose principal values match within about 5% of the largest, by symmetry or by chance. Its values are their mean, and its place, neighbours and axis are those of one of them. Only the defect's own atoms, those with the most spin and the most strongly coupled are given, and none that lies nearly as close to the defect's image in the next cell. The values are for one frozen structure, whose spin can be gathered on fewer atoms than ESR finds. A real centre that hops or tunnels between like distortions shows their average, and one on another of the host's sites may differ.", "approximate_point_group": "C3v", "shells": [{"nucleus": "¹³C", "count": 4, "role": "the one with the most spin in HSE06", "place_Å": "0.00 0.00 2.05", "neighbours": "3 Si at 1.83 Å", "spin_on_each_atom": {"HSE06": 0.603, "DD-PBE0": 0.588, "r²SCAN": 0.601, "PBEsol": 0.55, "PBEsol on the mesh": 0.551}, "spin_in_its_sphere_in_HSE06": {"s": 0.029, "p": 0.301}, "isotropic_a_MHz": {"HSE06": 45.3, "DD-PBE0": 41.9, "r²SCAN": 58.0, "PBEsol": 36.4, "PBEsol on the mesh": 37.2}, "core's_part_of_a_in_HSE06_MHz": -20.0, "axial_b_MHz": {"HSE06": 17.4, "DD-PBE0": 17.1, "r²SCAN": 17.9, "PBEsol": 15.5, "PBEsol on the mesh": 15.6}, "principal_values_in_HSE06_MHz": [80.2, 27.9, 27.8], "axis_of_b_in_HSE06": "0.00 0.00 1.00"}, {"nucleus": "²⁹Si", "count": 9, "place_Å": "0.00 -1.78 2.50", "from_the_nearest_atom_with_the_most_spin_Å": 1.83, "neighbours": "4 C at 1.83 to 1.91 Å", "spin_on_each_atom": {"HSE06": 0.009, "DD-PBE0": 0.01, "r²SCAN": 0.006, "PBEsol": 0.014, "PBEsol on the mesh": 0.015}, "spin_in_its_sphere_in_HSE06": {"s": -0.003, "p": -0.006, "d": 0.009}, "isotropic_a_MHz": {"HSE06": 8.93, "DD-PBE0": 8.08, "r²SCAN": 8.72, "PBEsol": 6.65, "PBEsol on the mesh": 6.19}, "axial_b_MHz": {"HSE06": -0.23, "DD-PBE0": -0.23, "r²SCAN": -0.2, "PBEsol": -0.23, "PBEsol on the mesh": -0.23}, "principal_values_in_HSE06_MHz": [9.28, 9.04, 8.48], "axis_of_b_in_HSE06": "0.00 0.95 0.33"}, {"nucleus": "²⁹Si", "count": 3, "place_Å": "0.00 -1.77 -2.51", "from_the_nearest_atom_with_the_most_spin_Å": 1.84, "neighbours": "4 C at 1.84 to 1.90 Å", "spin_on_each_atom": {"HSE06": 0.008, "DD-PBE0": 0.009, "r²SCAN": 0.005, "PBEsol": 0.013, "PBEsol on the mesh": 0.013}, "spin_in_its_sphere_in_HSE06": {"s": -0.003, "p": -0.006, "d": 0.009}, "isotropic_a_MHz": {"HSE06": 8.13, "DD-PBE0": 7.33, "r²SCAN": 7.99, "PBEsol": 5.99, "PBEsol on the mesh": 6.23}, "axial_b_MHz": {"HSE06": -0.14, "DD-PBE0": -0.15, "r²SCAN": -0.12, "PBEsol": -0.13, "PBEsol on the mesh": -0.14}, "principal_values_in_HSE06_MHz": [8.42, 8.14, 7.85]}, {"nucleus": "¹³C", "count": 3, "place_Å": "0.00 -1.79 4.41", "from_the_nearest_atom_with_the_most_spin_Å": 2.96, "neighbours": "4 Si at 1.88 to 1.91 Å", "spin_on_each_atom": {"HSE06": 0.03, "DD-PBE0": 0.031, "r²SCAN": 0.032, "PBEsol": 0.035, "PBEsol on the mesh": 0.034}, "spin_in_its_sphere_in_HSE06": {"s": 0.003, "p": 0.016}, "isotropic_a_MHz": {"HSE06": 5.19, "DD-PBE0": 5.05, "r²SCAN": 5.9, "PBEsol": 4.83, "PBEsol on the mesh": 4.64}, "core's_part_of_a_in_HSE06_MHz": -1.03, "axial_b_MHz": {"HSE06": 1.14, "DD-PBE0": 1.17, "r²SCAN": 1.21, "PBEsol": 1.25, "PBEsol on the mesh": 1.21}, "principal_values_in_HSE06_MHz": [7.47, 4.09, 4.01], "axis_of_b_in_HSE06": "0.00 -0.32 0.95"}, {"nucleus": "¹³C", "count": 6, "place_Å": "4.63 0.89 -0.63", "from_the_nearest_atom_with_the_most_spin_Å": 2.96, "neighbours": "4 Si at 1.88 to 1.91 Å", "spin_on_each_atom": {"HSE06": 0.035, "DD-PBE0": 0.036, "r²SCAN": 0.037, "PBEsol": 0.041, "PBEsol on the mesh": 0.038}, "spin_in_its_sphere_in_HSE06": {"s": 0.002, "p": 0.02}, "isotropic_a_MHz": {"HSE06": 4.27, "DD-PBE0": 4.14, "r²SCAN": 5.18, "PBEsol": 3.99, "PBEsol on the mesh": 5.13}, "core's_part_of_a_in_HSE06_MHz": -1.34, "axial_b_MHz": {"HSE06": 1.36, "DD-PBE0": 1.4, "r²SCAN": 1.44, "PBEsol": 1.49, "PBEsol on the mesh": 1.34}, "principal_values_in_HSE06_MHz": [6.99, 2.94, 2.87], "axis_of_b_in_HSE06": "0.97 0.20 -0.15"}, {"nucleus": "¹³C", "count": 3, "place_Å": "-3.08 1.78 -3.16", "from_the_nearest_atom_with_the_most_spin_Å": 2.96, "neighbours": "4 Si at 1.88 to 1.90 Å", "spin_on_each_atom": {"HSE06": 0.028, "DD-PBE0": 0.029, "r²SCAN": 0.029, "PBEsol": 0.032, "PBEsol on the mesh": 0.035}, "spin_in_its_sphere_in_HSE06": {"s": 0.002, "p": 0.015}, "isotropic_a_MHz": {"HSE06": 4.48, "DD-PBE0": 4.33, "r²SCAN": 5.08, "PBEsol": 4.07, "PBEsol on the mesh": 4.37}, "core's_part_of_a_in_HSE06_MHz": -0.94, "axial_b_MHz": {"HSE06": 1.04, "DD-PBE0": 1.08, "r²SCAN": 1.11, "PBEsol": 1.15, "PBEsol on the mesh": 1.23}, "principal_values_in_HSE06_MHz": [6.56, 3.46, 3.41], "axis_of_b_in_HSE06": "0.70 -0.40 0.59"}, {"nucleus": "²⁹Si", "count": 3, "place_Å": "-3.08 1.78 -5.04", "from_the_nearest_atom_with_the_most_spin_Å": 4.66, "neighbours": "4 C at 1.89 Å", "spin_on_each_atom": {"HSE06": 0.004, "DD-PBE0": 0.005, "r²SCAN": 0.005, "PBEsol": 0.005, "PBEsol on the mesh": 0.005}, "spin_in_its_sphere_in_HSE06": {"p": 0.002, "d": 0.001}, "isotropic_a_MHz": {"HSE06": -1.33, "DD-PBE0": -1.38, "r²SCAN": -1.57, "PBEsol": -1.43, "PBEsol on the mesh": -1.56}, "axial_b_MHz": {"HSE06": -0.28, "DD-PBE0": -0.29, "r²SCAN": -0.3, "PBEsol": -0.3, "PBEsol on the mesh": -0.31}, "principal_values_in_HSE06_MHz": [-1.89, -1.07, -1.03], "axis_of_b_in_HSE06": "-0.09 0.05 0.99"}, {"nucleus": "²⁹Si", "count": 3, "place_Å": "1.54 -0.89 -5.04", "from_the_nearest_atom_with_the_most_spin_Å": 4.74, "neighbours": "4 C at 1.88 to 1.89 Å", "spin_on_each_atom": {"HSE06": -0.001, "DD-PBE0": -0.001, "r²SCAN": -0.001, "PBEsol": -0.001, "PBEsol on the mesh": -0.001}, "isotropic_a_MHz": {"HSE06": 0.61, "DD-PBE0": 0.56, "r²SCAN": 0.68, "PBEsol": 0.54, "PBEsol on the mesh": 0.55}, "axial_b_MHz": {"HSE06": -0.06, "DD-PBE0": -0.06, "r²SCAN": -0.06, "PBEsol": -0.06, "PBEsol on the mesh": -0.06}, "principal_values_in_HSE06_MHz": [0.71, 0.63, 0.48], "axis_of_b_in_HSE06": "-0.51 0.30 0.80"}], "zero_field_splitting": {"about": "It's for H = D(Sz² − S(S+1)/3) + E(Sx² − Sy²), and has only the electrons' magnetic dipole interaction, in one spin-polarised determinant. That leaves out spin–orbit coupling, which matters beside heavier atoms, or where two spins share one atom or a diatomic. It isn't corrected for spin contamination, which can change it by tens of per cent. A D or an E under about 150 MHz can be wholly the supercell's, and where E is near D/3, D's sign means little. Unless symmetry makes it zero, a small E beside a large D is rough, and is given only as a bound. It missed its check against 8 measured centres in diamond, SiC and h-BN: HSE06's median error in D's size was 42%, with 6 too large, and PBEsol's was 23%.", "D_MHz": {"HSE06": 12, "DD-PBE0": 15, "r²SCAN": 20, "PBEsol": 25}, "size_of_E_MHz": {"HSE06": 0, "DD-PBE0": 0, "r²SCAN": 0, "PBEsol": 0}}, "agreement_between_methods": {"about": "Each is against HSE06. The overlap is 1 − Σ|s − s′|/Σ(|s| + |s′|) over all atoms, and is 1 where their spins are the same. The counts and the mean are over the shells above that have a principal value of 5 MHz or more in HSE06, and the mean is of the changes' sizes, in the principal value whose axis lies nearest to that of HSE06's largest.", "DD-PBE0": {"overlap_of_the_atoms'_spins": 0.98, "shells_with_the_same_sign_of_a": "6 of 6", "same_strongest_shell": true, "mean_change_in_the_largest_principal_value_percent": 5}, "r²SCAN": {"overlap_of_the_atoms'_spins": 0.99, "shells_with_the_same_sign_of_a": "6 of 6", "same_strongest_shell": true, "mean_change_in_the_largest_principal_value_percent": 10}, "PBEsol": {"overlap_of_the_atoms'_spins": 0.93, "shells_with_the_same_sign_of_a": "6 of 6", "same_strongest_shell": true, "mean_change_in_the_largest_principal_value_percent": 13}}, "host_crystal": {"space_group": "P6_3mc", "primitive_cell_Å": ["3.0779 0.0000 0.0000", "-1.5390 2.6655 0.0000", "0.0000 0.0000 10.0772"], "supercell_matrix": [[0, 4, 0], [2, -1, -1], [-5, -2, 0]], "nearest_image_Å": 12.3}, "run_times": ["a rough start in PBEsol or PBEsol+U, an HSE06 relaxation, and the couplings in HSE06 and then in the three other methods, and in PBEsol on a mesh, in VASP (159 atoms): 2,384 s on 16 vCPUs (Intel Xeon).", "a rough start in PBEsol or PBEsol+U and an HSE06 relaxation of the other state, in VASP (159 atoms): 1,097 s on 16 vCPUs (AMD EPYC)."]}